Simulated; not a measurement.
{"formula": "RbGaCl4", "space_group": "Pnma", "property": "vacancy", "of": {"defect": "Ga vacancy", "charge": 0}, "method": {"name": "r²SCAN+rVV10 supercell, relaxed in a fixed cell", "program": "dft", "known_error": "In 25 pure metals the vacancy's energy was 0.3 eV from the measured one on average and up to 1.1 eV off, and five vacancies other than O's in compounds with a gap were 0.2 to 1.1 eV too low; no alloy or metallic compound was checked, and of magnetic compounds only two oxides, whose O vacancies were 0.3 and 0.9 eV too high."}, "notes": ["Only the neutral defect was calculated, though in a crystal with a gap a charged one may cost less.", "The remaining notes are on the crystal's structure and ground state.", "The gap of a halide in r²SCAN+rVV10 is typically 25 to 35% too narrow, by our tests."], "structure": {"cell": {"a": 10.961, "b": 6.985, "c": 9.237}, "sites": [["Rb", "4c", 0.1835, 0.25, 0.181], ["Ga", "4c", 0.0696, 0.25, 0.6892], ["Cl", "4c", 0.2321, 0.25, 0.5541], ["Cl", "4c", 0.4012, 0.25, 0.9349], ["Cl", "8d", 0.077, -0.0008, 0.8298]], "relaxed_in": "r²SCAN+rVV10", "starting_structure": "a measured one from the Crystallography Open Database"}, "values": {"formation_energy_with_its_atom_put_in_its_element_eV": null, "element_as": null, "change_of_net_moment_muB": null}, "ground_state": {"method": "r²SCAN+rVV10", "program": "dft", "energy_above_hull_meV_per_atom": 0, "magnetic_order": "none"}, "notes_on_the_results": {"notes": ["Its energy isn't settled. Of the 57 atoms over 5.0 Å away, it moves 7 by more than the 0.5 Å that is allowed. The largest such move is Cl's 0.88 Å, so the supercell may be too small for it, or the crystal unstable. The crystal itself has a lower form, into which the defect lets it relax. With the atom put back, the supercell of 72 atoms relaxes to 3 meV per atom under the crystal, or 0.21 eV in all. There Cl has moved furthest, by 0.53 Å, and to within 0.1 Å the space group is Pna2_1. In a supercell of 72 atoms that repeats every 11.6 Å, the calculation gave 6.61 eV for the vacancy, against α-Ga (space group Cmce). The vacancy is set against the supercell relaxed without it, which lies 0.21 eV under the undistorted crystal. The cell's net moment changed by 1.00 μB. A lone vacancy's energy in this crystal may be very different, so nothing here counts as a value. A learned potential (PET-OMat) gave DFT its first guess. Seven further starting structures for DFT had a new bond between two of the vacancy's anions, or one anion moved into the empty site. Those gave no clearly lower form."]}, "run_times": {"this_property": ["The learned potential PET-OMat, relaxations of a supercell with a vacancy (71 atoms, 1 defect position): 4.8 min on 16 vCPUs (AMD EPYC).", "r²SCAN+rVV10 relaxation in a fixed cell, 19 runs (4 k-points): from 82 s (71 atoms, spin-polarised, 6 steps) to 6.1 min (71 atoms, 29 steps) on 16 vCPUs (Intel Xeon), summing to 50 min.", "r²SCAN+rVV10 single point, 24 runs: from 30 s (71 atoms, 4 k-points, spin-polarised) to 2.4 min (71 atoms, 12 k-points, spin-polarised) on 16 vCPUs (Intel Xeon), summing to 25 min.", "r²SCAN+rVV10 single point (24 atoms, 12 k-points): 23 s on 4 vCPUs (Intel Xeon).", "Together these used 21 vCPU-hours.", "Its runs, timed or not, include those on the perfect crystal, but not any shared ones behind its element's energy."]}}